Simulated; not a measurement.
{"material": "amorphous Al₉₃Si₇ oxide", "nominal_atomic_percent": {"Al": 36.69, "O": 60.55, "Si": 2.76}, "how_its_cells_were_made": "The learned potential PET-MAD-S 1.6 cooled 6 melts of about 99 atoms (starting temperature 3100 to 3400 K) at 69 to 75 K/ps, with its pressure corrected to DFT's, to 45% of their starting temperature, and then to 300 K in a few ps. VASP, in r²SCAN+rVV10 without spin, then relaxed each glass's atoms and volume at 0 K. Springs kept the hot anions from pairing. So fast a quench leaves more disorder than a real glass has, and the composition may really crystallise or unmix.", "cell": "Number 2 of 6. One cell's values scatter about the glass's.", "atoms_in_the_cell": {"Al": 36, "O": 60, "Si": 3}, "structure": {"method": "A learned potential's quench, last relaxed in r²SCAN+rVV10 by our DFT code.", "cubic_cell_side_angstrom": 10.087, "positions_angstrom": {"Al": [[1.26, 10.06, 1.03], [6.06, 3.92, 6.07], [6.87, 0.88, 5.93], [9.35, 9.95, 4.67], [6.92, 6.81, 4.53], [3.12, 1.91, 2.0], [5.59, 8.32, 6.35], [8.47, 3.42, 7.88], [2.99, 3.61, 7.69], [2.44, 1.05, 4.49], [8.02, 2.39, 0.54], [7.81, 6.19, 7.47], [0.11, 2.26, 2.68], [0.56, 2.1, 6.02], [6.22, 9.55, 3.33], [2.78, 8.64, 2.77], [3.67, 3.53, 4.83], [9.0, 6.62, 2.29], [1.17, 7.2, 5.03], [3.65, 5.35, 0.1], [5.35, 7.6, 1.12], [1.77, 9.26, 6.64], [5.92, 0.06, 0.56], [9.06, 7.76, 9.47], [6.83, 4.46, 3.19], [9.33, 4.63, 5.11], [1.59, 6.61, 0.75], [1.29, 4.66, 3.21], [5.16, 2.97, 10.06], [8.49, 9.61, 1.75], [2.05, 1.04, 8.82], [3.87, 6.27, 3.25], [5.05, 1.25, 7.73], [7.06, 5.33, 0.21], [5.58, 2.11, 3.11], [9.35, 0.38, 8.23]], "O": [[7.62, 0.66, 0.71], [0.81, 0.7, 7.16], [4.29, 4.08, 6.42], [9.48, 6.05, 6.92], [4.36, 8.0, 2.47], [3.12, 5.95, 1.67], [4.08, 4.01, 9.15], [7.17, 4.55, 7.38], [0.52, 0.15, 9.52], [5.68, 5.95, 3.45], [7.13, 2.85, 2.36], [5.83, 9.93, 6.97], [6.24, 2.28, 6.8], [1.84, 4.98, 7.53], [4.88, 8.75, 9.85], [0.5, 6.9, 9.2], [8.1, 9.73, 3.45], [9.97, 0.56, 2.0], [5.42, 5.98, 0.42], [2.57, 7.41, 4.0], [0.45, 1.27, 4.41], [7.56, 4.89, 4.84], [1.75, 8.36, 1.34], [2.95, 9.88, 5.55], [8.6, 8.91, 8.32], [6.84, 7.05, 6.34], [5.89, 8.36, 4.6], [7.76, 5.43, 1.81], [4.53, 2.96, 1.59], [9.11, 8.03, 1.13], [5.44, 1.33, 9.46], [2.17, 2.68, 5.61], [8.47, 7.13, 3.83], [2.39, 0.26, 2.83], [3.05, 6.91, 9.47], [4.44, 7.62, 7.41], [9.75, 3.71, 3.62], [8.5, 1.88, 8.7], [9.42, 3.3, 6.35], [0.46, 8.79, 5.14], [2.72, 9.38, 8.31], [7.75, 6.55, 9.21], [0.53, 5.97, 2.11], [8.55, 0.53, 6.1], [9.39, 4.39, 9.02], [6.83, 3.61, 9.96], [3.77, 2.03, 3.79], [6.17, 0.94, 4.38], [3.42, 1.81, 7.81], [1.37, 2.74, 8.78], [1.68, 4.8, 0.15], [6.67, 8.67, 1.61], [1.58, 7.44, 6.81], [0.66, 5.59, 4.74], [9.72, 2.93, 0.92], [5.27, 0.56, 2.14], [5.58, 3.55, 4.32], [1.73, 2.96, 2.45], [3.01, 4.83, 3.9], [2.61, 1.07, 0.49]], "Si": [[0.55, 3.71, 9.81], [0.86, 6.22, 7.69], [3.75, 8.18, 8.73]]}}, "density": {"method": "The volume that VASP's r²SCAN+rVV10 gave after the learned potential's quench.", "known_error": "It was 4% from the measured density (root mean square) in 45 oxide glasses and dense films.", "g_per_cm3": 3.26}, "thermal_conductivity": {"method": "Calculated by the harmonic theory of Allen and Feldman, in r²SCAN+rVV10 without spin, by our plane-wave PAW DFT code. That relaxed the cell's atoms again at its volume, to 0.003 eV/Å, and found its force constants by perturbation theory, at 500 eV and Γ. They were interpolated to 4×4×4 wavevectors, with the long-ranged forces of the Born charges. A mode's diffusivity sums its couplings to the others by the heat flux, and we gave that sum's delta function a Gaussian's standard deviation of 1.5 meV, which is four spacings of the lower half of the modes. The modes have Bose–Einstein statistics, and the structure is frozen at every temperature. Anharmonicity, the long free paths of sound waves, any electrons' heat and a film's interfaces are left out.", "known_error": "It usually reads low, and it failed its check on films. For about 55 bulk oxide glasses at room temperature, it gave a median 0.8 of the measured value, and 0.65 to 1.1 for eight in ten. About a quarter of those were measured as diffusivities, which we multiplied by our own heat capacities. For 19 oxide and nitride films the median was 0.8 too, but that range was 0.5 to 1.6, and it predicted the changes between one laboratory's films no better than assuming none. In–Zn and In–Ga–Zn oxides read 0.45 to 0.75, and no oxide of Hf or Zr could be checked. Other temperatures are nearly unchecked, and the cold values can be much lower still, as Si₃N₄'s was at 100 K.", "at_300_k_w_per_m_k": 1.59, "along_x_y_and_z_at_300_k_w_per_m_k": [1.49, 1.75, 1.54], "by_temperature_w_per_m_k": {"100 K": 0.576, "150 K": 0.941, "200 K": 1.23, "250 K": 1.44, "300 K": 1.59, "400 K": 1.79, "500 K": 1.91, "600 K": 1.98}}, "dielectric_response": {"method": "Perturbation theory in r²SCAN+rVV10 by our DFT code, on a shifted 2×2×2 mesh, with the ions' part from the harmonic modes at Γ. One soft mode can dominate that part in a cell.", "known_error": "These weren't themselves checked against measurements. In 356 oxide cells both constants were a median 2% above those of a method in VASP, whose static constant erred by about 25% against measured oxides. That one was 1.6 to 1.8 times too high for five of nine films with much La or Zr, and only 0.4 to 0.6 of the four highest measured constants, those of Nb₂O₅, SrTa₂O₆, LaLuO₃ and a bismuth borate.", "electronic_dielectric_constant": 2.86, "static_dielectric_constant": 10.3, "mean_born_charges_e": {"Al": 2.81, "O": -1.85, "Si": 3.32}}, "run_times": ["r²SCAN+rVV10 relaxation, perturbation theory with a field and Allen–Feldman sums in our DFT code (99 atoms): 331 s on 16 vCPUs (AMD EPYC)."]}